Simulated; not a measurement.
{"title": "On LiF(100), HfCl₄ hands one Cl to one Li atom, and leaves with one of the surface's halogen atoms", "sort": "barrier of a ligand exchange", "process": "A model of a step in thermal atomic layer etching. Materials and reagents are varied systematically, so this pair needn't be a known or workable etch.", "equation": "F* + HfCl₄ → Cl* + HfFCl₃", "notation": "A star marks what is bound to the surface. Each gas is the one written molecule, though some would condense or form dimers, as those of Al and Ga do strongly.", "surface": "LiF(100). The reacting atom is one of the top Li atoms, chosen for its low coordination. It starts with 5 F as neighbours, of which no F is terminal. Only paths that hand the ligand to that atom were searched.", "series": [{"series": "On fluorides and fluorinated surfaces, HfCl₄ hands one Cl to a metal atom, and leaves with one of the surface's halogen atoms", "what_changes": "the surface", "here": "LiF(100)"}, {"series": "On LiF(100), a reagent hands one Cl to one Li atom, and leaves with one of the surface's halogen atoms", "what_changes": "the reagent", "here": "HfCl₄"}, {"series": "On LiF(100), MCl₄ hands one Cl to one Li atom, and leaves with one of the surface's halogen atoms", "what_changes": "the central atom M", "here": "Hf"}], "method": {"slab": "The slab was cut from the crystal, at r²SCAN+rVV10's lattice, as a stoichiometric and nonpolar one whose ending the learned potential PET-MAD chose. Both its sides were relaxed in r²SCAN+rVV10 before its lowest atoms were held. For this record DFT relaxed all but the 60 held atoms of the slab's 150 (Li₇₅F₇₅), in a periodic cell of 11.58 by 11.58 Å at 118° (1.18 nm²) that is 25 Å high.", "dft": "Plane-wave PAW DFT, with a cutoff of 570 eV (around which the plane waves fade out), the Γ point alone, Gaussian smearing of 0.02 eV and a dipole correction. Each gas is one molecule in a box, at the same cutoff. Structures were converged on r²SCAN+rVV10's own forces, to 0.03 eV/Å unless a doubt says otherwise, by our optimiser, in which a learned potential only chooses the next point. Each energy is then a single point with a search for lower electronic states, magnetic ones included. The values in HSE06-D3(BJ), rev-vdW-DF2, RPBE and ωB97M-V are such single points on r²SCAN+rVV10's structures, and not those methods' own minima or saddles. RPBE has no dispersion term, so can put a state that dispersion binds, as it does a large adsorbed molecule, far too high.", "search": "Paths were searched with the potential PET-MAD (PET-MAD-S 1.6, learned from r²SCAN without spin), with D3(BJ) added. From 64 choices of reacting atoms it relaxed 197 poses with the bonds half made, tried to climb from 35 of them to saddles, and drove the bonds from 20 other starts, and found 15 paths, repeats included. The choices were of these sorts: Hf goes to a bridging F of the same Li atom; Hf goes to a bridging F that isn't bonded to that Li atom. One of the lowest paths was then tried in DFT. A lower path, or another reaction altogether, may exist. Any barrier between the gas and the path's start wasn't searched for in DFT. Where a path's products lie above its saddle, it was ranked mostly by their energy in the potential. The potential also searched for deeper bound states, from about 30 starts in which the ligand had already passed. In r²SCAN+rVV10, none had a rise to the products over 0.1 eV above the path's largest.", "zero_point_terms": "They are harmonic, from the vibrations of 15 atoms at and around the reacting bonds, with all the others held.", "warnings": "The optimiser's points go through the program's interface for dynamics, which can warn of a trajectory's energy whenever the search jumps to an unrelated structure. A real change of electronic state at a given structure shows against its single point, and is then listed as a doubt."}, "known_errors": ["This sort missed our check against the temperatures at which chlorosilanes begin to exchange Cl for F on fluoride powders, which tests only an order. Over 14 cases, the path's highest point over the free reagent in r²SCAN+rVV10 put 16 of 22 like pairs (73%) in the measured order, where the mark was 75% and chance gives 50%. No other reagent or sort of surface was tested. Si(CH₃)₄, which doesn't react, lay above SiCl₄ on 5 of the 5 fluorides that have both values, where the mark was 5 of 6. No single step's measured barrier was found.", "A search with twice the effort and another seed led DFT to a highest saddle or a product over 0.1 eV lower in 8 of 28 repeated cases (by up to 1.19 eV), and to another sort of outcome in 3. On bare oxides alone, it found a lower one in 4 of 7. A finer k-mesh changed 14 cases' energies by 0.003 eV on average (0.4% of their mean size), and by at most 0.01.", "Molecules and crystals passed our check of the changes between like cases, against measured or tabulated enthalpies, which include the vibrations that these energies lack. r²SCAN+rVV10's mean errors, with their shares of the enthalpies' mean size, were 0.17 eV (5%) for 19 sublimations of halides, 0.10 eV (9%) for 13 gaseous dimers and adducts, 0.31 eV (33%) for 9 gas reactions that each exchange two to four F for Cl (half of it from InF₃ alone) and 0.33 eV (35%) for 4 reactions that form gaseous acetylacetonates. In the first two groups its values mostly lie above the enthalpies. On r²SCAN+rVV10's structures the four shares were 4, 8, 50 and 52% in HSE06-D3(BJ); 11, 10, 39 and 46% in rev-vdW-DF2; 43, 42, 41 and 53% in RPBE; 4, 5, 35 and 24% in ωB97M-V.", "Energies are electronic ones, extrapolated to no smearing, with no zero-point, thermal or entropy terms and no spin–orbit coupling. They hold for this slab and coverage, and the slab's size wasn't varied for this case."], "reacting_bonds": {"site_and_mechanism": "Hf goes to a bridging F of the same Li atom", "bonds_to_form": ["Cl154–Li52", "Hf151–F129"], "bonds_to_break": ["Hf151–Cl154"], "bonds_free_to_break_or_stay": ["F129–Li52"]}, "outcome": "No saddle was found. The atoms were dragged into the product's bonding, and fell out of it when they were let go. So as far as it was followed, the step needs only the rise to the products apart. The rest of the way to the gas wasn't calculated.", "values": [{"quantity": "rise with no saddle", "definition": "The energy of the products apart less that of the path's start. r²SCAN+rVV10 found no saddle on the way. The other methods didn't test for one.", "eV": {"r²SCAN+rVV10": 1.1, "HSE06-D3(BJ)": 1.28, "rev-vdW-DF2": 0.92, "RPBE": 0.18, "ωB97M-V": 1.07}, "agreement": "The slab's 4 methods with dispersion span 0.36 eV, or 33% of r²SCAN+rVV10's value.", "zero_point_term_to_add_eV": {"r²SCAN+rVV10": -0.01}}, {"quantity": "adsorption energy", "definition": "The energy of the path's start less that of the reactants apart. It's negative where the gas binds. That state is a chemically bound adduct, with Hf151–F129 formed. Only places near the reacting sites were searched.", "eV": {"r²SCAN+rVV10": -1.0, "HSE06-D3(BJ)": -1.3, "rev-vdW-DF2": -0.76, "RPBE": 0.03, "ωB97M-V": -1.01}, "agreement": "The slab's 4 methods with dispersion agree on the sign, and span 0.54 eV, or 54% of r²SCAN+rVV10's value.", "zero_point_term_to_add_eV": {"r²SCAN+rVV10": 0.01}}, {"quantity": "reaction energy", "definition": "The energy of the products apart less that of the reactants apart. It's negative where the step releases energy. The surface after was relaxed from this path's end, and may not be in its lowest form.", "eV": {"r²SCAN+rVV10": 0.1, "HSE06-D3(BJ)": -0.02, "rev-vdW-DF2": 0.16, "RPBE": 0.21, "ωB97M-V": 0.06}, "agreement": "The slab's 4 methods with dispersion lie on both sides of zero, and span 0.18 eV. RPBE, without dispersion, has the same sign as r²SCAN+rVV10.", "zero_point_term_to_add_eV": {"r²SCAN+rVV10": 0.0}}], "states": {"about": "All of these are r²SCAN+rVV10's, unless a key names another method. An atom's number is its place in the cell, and a bonded neighbour is any atom within about 1.3 times the sum of the covalent radii, which at a saddle can be a mere contact. Energies count from the surface before the step, with any arriving gas far away. A slab's gap and edges are those of the whole thin slab at its k-points, surface states and underside included, so they aren't the material's own. Where a molecule has no bound empty level, its LUMO is a state of its box. The dipole is the whole cell's, and is positive where its positive end is on top.", "in_order": [{"state": "the surface before the step", "is": "a minimum", "lengths_Å": {"F129–Li52": 1.99}, "bonded_neighbours_Å": {"Li52": "F110 1.95, F129 1.99, F124 1.99, F122 1.99, F123 1.99", "F129": "Li52 1.99, Li62 1.99, Li61 1.99, Li58 1.99, Li60 2.00"}, "bader_charges_e": {"Li52": 0.92, "F129": -0.91}, "gap_eV": {"r²SCAN+rVV10": 7.77, "HSE06-D3(BJ)": 8.75}, "band_edges_from_the_vacuum_eV": {"r²SCAN+rVV10": {"highest_filled": -8.18, "lowest_empty": -0.41}, "HSE06-D3(BJ)": {"highest_filled": -9.27, "lowest_empty": -0.53}}, "dipole_e_Å": -0.02}, {"state": "the arriving gas", "is": "a molecule of HfCl₄", "lengths_Å": {"Hf151–Cl154": 2.3}, "bonded_neighbours_Å": {"Hf151": "Cl155 2.30, Cl152 2.30, Cl154 2.30, Cl153 2.30", "Cl154": "Hf151 2.30"}, "bader_charges_e": {"Hf151": 2.39, "Cl154": -0.6}, "homo_lumo_gap_eV": {"r²SCAN+rVV10": 5.88, "HSE06-D3(BJ)": 6.82}}, {"state": "the path's start", "is": "a minimum", "energy_eV": -1.0, "lengths_Å": {"Cl154–Li52": 2.69, "Hf151–F129": 2.14, "Hf151–Cl154": 2.33, "F129–Li52": 2.16}, "bonded_neighbours_Å": {"Li52": "F124 1.90, F122 1.99, F123 1.99, F110 2.00, F129 2.16, Cl154 2.69", "F129": "Hf151 2.14, Li52 2.16, Li62 2.20, Li58 2.24, Li61 2.38", "Hf151": "F129 2.14, Cl154 2.33, Cl153 2.33, Cl155 2.37, Cl152 2.37", "Cl154": "Hf151 2.33, Li52 2.69"}, "bader_charges_e": {"Li52": 0.91, "F129": -0.85, "Hf151": 2.49, "Cl154": -0.63, "sum over the atoms from the gas": -0.08}, "gap_eV": {"r²SCAN+rVV10": 5.26, "HSE06-D3(BJ)": 6.25}, "dipole_e_Å": -0.86, "other_bonds_since_the_reactants": "Li58–Cl155 and Li62–Cl152 formed, and Li60–F129 parted"}, {"state": "the path's end", "is": "no minimum, but the point to which the atoms were dragged", "energy_eV": 0.04, "lengths_Å": {"Cl154–Li52": 2.37, "Hf151–F129": 1.87, "Hf151–Cl154": 5.12, "F129–Li52": 5.2}, "other_bonds_since_the_reactants": "Li58–Cl154, Li61–Cl154 and Li62–Cl154 formed, and Li58–F129, Li60–F129, Li61–F129 and Li62–F129 parted"}, {"state": "the surface after the step", "is": "a minimum", "lengths_Å": {"Cl154–Li52": 2.37}, "bonded_neighbours_Å": {"Li52": "F124 1.87, F110 2.00, F122 2.04, F123 2.05, Cl154 2.37", "Cl154": "Li52 2.37, Li61 2.37, Li58 2.37, Li62 2.37"}, "bader_charges_e": {"Li52": 0.91, "Cl154": -0.89}, "gap_eV": {"r²SCAN+rVV10": 6.58, "HSE06-D3(BJ)": 7.13}, "band_edges_from_the_vacuum_eV": {"r²SCAN+rVV10": {"highest_filled": -7.44, "lowest_empty": -0.85}, "HSE06-D3(BJ)": {"highest_filled": -8.1, "lowest_empty": -0.97}}, "dipole_e_Å": -0.3, "other_bonds_since_the_reactants": "Li58–Cl154, Li61–Cl154 and Li62–Cl154 formed"}, {"state": "the leaving gas", "is": "a molecule of HfCl₃F", "lengths_Å": {"Hf151–F129": 1.87}, "bonded_neighbours_Å": {"F129": "Hf151 1.87", "Hf151": "F129 1.87, Cl155 2.31, Cl153 2.31, Cl152 2.31"}, "bader_charges_e": {"F129": -0.67, "Hf151": 2.5}, "homo_lumo_gap_eV": {"r²SCAN+rVV10": 6.11, "HSE06-D3(BJ)": 7.06}}]}, "structures": {"about": "Positions in Å of the reacting groups and the atoms that hold them, with the vacuum along +z. The minima and saddles are r²SCAN+rVV10's. The slab is periodic in its plane, so two bonded atoms may be printed a cell apart.", "the path's start": "Li52 5.92 5.71 14.02; Li58 5.16 8.63 14.08; Li61 2.26 7.91 13.94; Li62 2.99 5.01 14.08; F110 5.76 5.81 12.03; F122 6.80 7.50 13.99; F123 4.77 4.09 13.99; F124 7.55 4.74 13.91; F129 4.18 6.74 14.75; Hf151 4.38 6.60 16.88; Cl152 2.48 5.20 16.67; Cl153 4.27 6.64 19.21; Cl154 6.39 5.45 16.65; Cl155 4.62 8.95 16.71", "the surface after the step": "Li52 5.92 5.72 14.02; Li58 5.18 8.64 14.02; Li61 2.27 7.91 14.02; Li62 2.99 4.98 14.02; F110 5.77 5.81 12.03; F122 6.88 7.52 13.96; F123 4.78 4.02 13.96; F124 7.52 4.75 13.99; Cl154 4.09 6.81 15.07"}, "run_times": ["search for a molecule's low forms with the learned potential OrbMol-v2, 2 runs (5 atoms): 7 to 9 s each on 8 vCPUs (AMD EPYC, Intel Xeon).", "search for the step's paths with the learned potential PET-MAD and D3(BJ) (155 atoms): 8,283 s on 16 vCPUs (AMD EPYC).", "r²SCAN+rVV10 relaxation, with the learned potential PET-MAD choosing the steps, 9 runs (150 to 155 atoms): 24 to 186 s each on 16 vCPUs (AMD EPYC, AMD EPYC 9755, Intel Xeon, Intel Xeon 6975P-C).", "r²SCAN+rVV10 single point, with a search for lower electronic states, 11 runs (150 to 155 atoms): 33 to 182 s each on 16 vCPUs (AMD EPYC, AMD EPYC 9755, Intel Xeon, Intel Xeon 6975P-C).", "r²SCAN+rVV10 relaxation of a molecule in the DFT code, with the learned potential PET-MAD choosing the steps, 3 runs (5 atoms): 29 to 38 s each on 8 vCPUs (AMD EPYC 9755, Intel Xeon).", "r²SCAN+rVV10 single point of a molecule in the DFT code, with a search for lower electronic states, 5 runs (5 atoms): 38 to 51 s each on 8 vCPUs (AMD EPYC, Intel Xeon).", "r²SCAN+rVV10 search for saddles and their ends in the DFT code, with the learned potential PET-MAD choosing the steps (155 atoms): 807 s on 16 vCPUs (AMD EPYC).", "rev-vdW-DF2 single point of a molecule in the DFT code, with a search for lower electronic states, 4 runs (5 atoms): 23 to 65 s each on 8 vCPUs (AMD EPYC, AMD EPYC 9755, Intel Xeon).", "RPBE single point of a molecule in the DFT code, with a search for lower electronic states, 4 runs (5 atoms): 11 to 18 s each on 8 vCPUs (AMD EPYC, AMD EPYC 9755).", "HSE06-D3(BJ) single point of a molecule in the DFT code, with a search for lower electronic states, 2 runs (5 atoms): 34 to 101 s each on 8 vCPUs (AMD EPYC, Intel Xeon).", "ωB97M-V single point of a molecule in the DFT code, with a search for lower electronic states, 2 runs (5 atoms): 69 to 71 s each on 8 vCPUs (AMD EPYC).", "rev-vdW-DF2 single point, with a search for lower electronic states, 3 runs (150 atoms): 28 to 60 s each on 16 vCPUs (AMD EPYC).", "RPBE single point, with a search for lower electronic states, 3 runs (150 atoms): 17 to 54 s each on 16 vCPUs (AMD EPYC, Intel Xeon).", "HSE06-D3(BJ) single point, with a search for lower electronic states (150 atoms): 15 s on one H100.", "ωB97M-V single point, with a search for lower electronic states (150 atoms): 19 s on one H100.", "rev-vdW-DF2 single points on 2 structures in the DFT code, with a search for lower electronic states (155 atoms): 103 s on 16 vCPUs (Intel Xeon 6975P-C).", "RPBE single points on 2 structures in the DFT code, with a search for lower electronic states (155 atoms): 75 s on 16 vCPUs (Intel Xeon).", "HSE06-D3(BJ) single points on 2 structures in the DFT code, with a search for lower electronic states (155 atoms): 29 s on one H100.", "ωB97M-V single points on 2 structures in the DFT code, with a search for lower electronic states (155 atoms): 42 s on one H100.", "r²SCAN+rVV10 force constants by finite differences in the DFT code, 3 runs (150 to 155 atoms): 528 to 788 s each on 16 vCPUs (AMD EPYC, AMD EPYC 9755, Intel Xeon 6975P-C).", "r²SCAN+rVV10 force constants by finite differences in the DFT code, 2 runs (5 atoms): 114 to 239 s each on 8 vCPUs (AMD EPYC, AMD EPYC 9755).", "search for bound states with the learned potential PET-MAD and D3(BJ) (155 atoms): 318 s on 16 vCPUs (AMD EPYC).", "HSE06-D3(BJ) single point, with a search for lower electronic states (150 atoms): 21 s on one H200.", "ωB97M-V single point, with a search for lower electronic states (150 atoms): 25 s on one H200.", "search for low forms with the learned potential PET-MAD and D3(BJ) (150 atoms): 1,852 s on 16 vCPUs (AMD EPYC).", "HSE06-D3(BJ) single point, with a search for lower electronic states (150 atoms): 218 s on 16 vCPUs (AMD EPYC).", "ωB97M-V single point, with a search for lower electronic states (150 atoms): 741 s on 16 vCPUs (AMD EPYC).", "r²SCAN+rVV10 relaxation of a molecule in the DFT code, with the learned potential OrbMol-v2 choosing the steps, 2 runs (5 atoms): 17 to 18 s each on 16 vCPUs (AMD EPYC).", "HSE06-D3(BJ) single point of a molecule in the DFT code, with a search for lower electronic states (5 atoms): 12 s on one H100.", "ωB97M-V single point of a molecule in the DFT code, with a search for lower electronic states, 2 runs (5 atoms): 15 to 16 s each on one H200.", "HSE06-D3(BJ) single point of a molecule in the DFT code, with a search for lower electronic states (5 atoms): 12 s on one H200."]}